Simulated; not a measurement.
{"formula": "Cs2SeI2Br4", "space_group": "I4/mmm", "property": "effective masses", "method": {"name": "r²SCAN+rVV10 without spin–orbit coupling or phonons, as the bare bands' conductivity masses, averaged over each edge's carriers at 300 K", "program": "The DFT code and BoltzTraP2 26.3.1", "known_error": "In our tests against HSE06 with spin–orbit coupling, r²SCAN's mean masses were 8% off for the electrons of 12 semiconductors and 13% off for the holes of nine, which were mostly too light."}, "notes": ["A carrier's mass is the harmonic mean over directions.", "The distance to the next band is the least at one k-point, among the states within 0.1 eV of the edge.", "Values are capped at 50 mₑ. A heavier mass is only rough, and the interpolation's noise can make it far too light.", "Coordinates of k are in the reciprocal axes of the conventional cell."], "caution": "The crystal's structure or ground state is in some doubt; see the notes after the results.", "values": {"electron_mass_mₑ": 0.093, "electron_masses_by_direction_mₑ": {"in the ab plane": "over 50", "along c": 0.031}, "electron_density_of_states_mass_mₑ": 3.6, "effective_density_of_conduction_states_at_300_K_per_cm3": 1.7e+20, "conduction_bottom_at": "near k = (0, 0, 0.5)", "distance_to_the_next_conduction_band_eV": 1.26, "hole_mass_mₑ": 0.11, "hole_masses_by_direction_mₑ": {"in the ab plane": 9.9, "along c": 0.036}, "hole_density_of_states_mass_mₑ": 2.3, "effective_density_of_valence_states_at_300_K_per_cm3": 8.6e+19, "valence_top_at": "zone-boundary point k = (0.5, 0, 0.5)", "distance_to_the_next_valence_band_eV": 0.65}, "structure": {"cell": {"a": 8.549, "c": 9.01}, "sites": [["Cs", "4d", 0, 0.5, 0.25], ["Se", "2a", 0, 0, 0], ["I", "4e", 0, 0, 0.3377], ["Br", "8h", 0.2138, 0.2138, 0]], "relaxed_in": "r²SCAN+rVV10", "starting_structure": "a calculated one from the Alexandria database"}, "ground_state": {"method": "r²SCAN+rVV10", "program": "dft", "energy_above_hull_meV_per_atom": 15, "magnetic_order": "none"}, "notes_on_the_results": {"notes": ["The conduction band comes within 0.02 eV of its bottom at the zone-boundary point k = (0.5, 0, 0.5) too.", "Electrons, whose edge lies at a point near k = (0, 0, 0.5): 370 mₑ in the ab plane and 0.031 along c, with a harmonic mean of 0.093. Their band comes within 0.02 eV of that edge at the zone-boundary point k = (0.5, 0, 0.5), where the gap counts as direct. Their density-of-states mass, with all bands and valleys, is 3.63 mₑ. At the edge's own wavevector, the next band lies 1.70 eV higher. Among the states within 0.1 eV of the edge, that vertical distance falls to about 1.26 eV.", "The remaining notes are on the crystal's structure and ground state.", "At its size, the gap in r²SCAN+rVV10 is typically 20 to 40% too narrow, by our tests, and can be under half the real one."]}, "run_times": {"this_property": ["r²SCAN+rVV10 single point with band energies, 2 runs (9 atoms, 3×3×3 k-mesh): 11 s (bands at 1 k-point) and 19 s (bands at 27 k-points) on 4 vCPUs (Intel Xeon).", "r²SCAN+rVV10 single point with band energies, 5 runs (9 atoms, 3×3×3 k-mesh): from 12 s (bands at 261 k-points) to 27 s (bands at 320 k-points) on 16 vCPUs (Intel Xeon), summing to 91 s.", "BoltzTraP2, band interpolation and Boltzmann transport (9 atoms, 3 bands, 635 irreducible k-points): 8 s on 4 vCPUs (AMD EPYC).", "Together these used 27 vCPU-minutes."]}}